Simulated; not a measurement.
{"formula": "PbPaCl6", "space_group": "C2/m", "property": "magnetic ground state among collinear orders", "method": {"name": "r²SCAN+rVV10", "program": "dft", "known_error": "On compounds of Ce, Yb and the actinides in our tests, it told rightly whether a magnet has a net moment or is an antiferromagnet in 29 of 41, and gave moments to 30 of 43 that have no magnetic order. Its competing phases and elements may have used any of our builds. Put on one zero, their energies agreed within 0.13 meV per atom in nine of ten, but about one magnetic run in fifty ended in another state."}, "notes": ["The moments are spins alone, and a site's is that within a sphere whose radius is about 0.4 of its atom's shortest bond.", "The values with spin–orbit coupling rest on a further run, with no atom moved and the spins started along c. All the others leave it out.", "Few compounds of Pa have been made, so a missing competing phase is likelier than usual.", "A partly filled 5f shell has several states in r²SCAN, and a calculation can end in one that is up to 0.1 eV per atom above the lowest, with another gap and another ranking of the magnetic orders.", "The moments on protactinium are the spins alone, without the orbital moment, which opposes the spin and is usually as large or larger. The real moments on protactinium, and their order, may be quite different, or they may vanish.", "r²SCAN puts the filled 5f levels of protactinium too high and the empty ones too low, so the real gap may be much wider than r²SCAN's, as it was by 1.5 to 2 eV in our tests of three dioxides.", "The ground state's two gaps alone don't show whether spin–orbit coupling has inverted the bands.", "With spin–orbit coupling a gap in r²SCAN+rVV10 is usually too narrow, unless the bands are inverted, so it needn't be nearer the real one than the gap without."], "caution": "Some of these results are doubtful; see the notes after them.", "structure": {"cell": {"a": 6.946, "b": 10.849, "c": 6.866, "beta": 105.23}, "sites": [["Pb", "2a", 0, 0, 0], ["Pa", "2d", 0, 0.5, 0.5], ["Cl", "4i", 0.2366, 0, 0.7151], ["Cl", "8j", 0.2175, 0.333, 0.7457]], "relaxed_in": "r²SCAN+rVV10", "starting_structure": "a calculated one from the Open Quantum Materials Database"}, "values": {"magnetic_order": "ferromagnetic", "kind_of_order_is_decided_in_this_method": false, "net_moment_μB_per_formula_unit": 1.0, "magnetisation_T": 0.047, "site_moments_μB": {"Pa": 0.92}, "with_spin_orbit": {"sizes_of_spin_moments_μB": {"Pa": 0.86}, "net_spin_moment_μB_per_formula_unit": 0.94}, "without_it_on_the_same_k_points": {"sizes_of_spin_moments_μB": {"Pa": 0.92}, "net_spin_moment_μB_per_formula_unit": 1.0}, "list_of_orders": [{"order": "spins opposed in none of the Pa–Pa pairs at 6.44 Å and all at 6.87 Å", "energy_meV_per_magnetic_atom": -0.1}, {"order": "spins opposed in half of the Pa–Pa pairs at 6.44 Å and none at 6.87 Å", "energy_meV_per_magnetic_atom": 0.0}, {"order": "spins opposed in all of the Pa–Pa pairs at 6.44 Å and all at 6.87 Å", "energy_meV_per_magnetic_atom": 0.0}, {"order": "parallel spins", "energy_meV_per_magnetic_atom": 0}]}, "ground_state": {"method": "r²SCAN+rVV10", "program": "dft", "energy_above_hull_meV_per_atom": 54}, "notes_on_the_results": {"notes": ["By their coarse meshes of k-points, the list's energies can be several meV off.", "The lowest orders that were compared lie within 1 meV per magnetic atom of each other, so in this method the crystal would order only below about 10 K, if at all, unless other pairs of spins couple more strongly.", "The magnetic order is undecided, since the lowest states are too close to rank with confidence. One of them has opposed spins and no net moment, and the values are for another.", "No state is clearly lower than this one, of those found from seven collinear starts. The list's distances and energies, per Pa, are from rougher runs with fewer k-points, on the structure relaxed from parallel spins. With the full k-points, and relaxed only where that promised a gain, the best other state lies 0.1 meV per Pa lower. That is so slight that parallel spins are shown by convention. The gap depends on the order: in r²SCAN+rVV10 and on the same k-points, another state, with opposed spins and no net moment, has a gap that is 0.13 eV wider. The list leaves out further states, from 0.0 up."]}}